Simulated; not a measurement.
{"formula": "RbUSeS", "space_group": "R3m", "property": "optical response and colour of a metal", "method": {"name": "r²SCAN+rVV10", "program": "dft", "known_error": "In our tests on 21 metals, its reflectance near 633 nm missed the measured one by 4 percentage points in the median, but by 19 to 28 in copper, TiN and AuAl₂, and in an earlier test by 38 in VN."}, "notes": ["The spectrum is that of independent particles, without local fields or spin–orbit coupling. The free electrons' damping isn't calculated, but taken as 0.1 eV. The transitions between bands are smeared by 0.1 eV, and their lifetimes, which would smooth peaks and dips, are left out.", "A reflectance is a flat surface's at normal incidence, and the colour is that of its mirror reflection in daylight. They and ε are means over polarisations. The film is free-standing and has that mean ε, and the sunlight is AM1.5G. The sphere is far smaller than the wavelength, and a value for a range is a mean over photon energy. The dip is the lowest clear local minimum from 390 to 750 nm, and its place is only rough.", "The remaining notes are on the crystal's structure and ground state.", "A partly filled 5f shell has several states in r²SCAN, and a calculation can end in one that is up to 0.1 eV per atom above the lowest, with another gap and another ranking of the magnetic orders.", "The ground state's moments on uranium are the spins alone, without the orbital moments that spin–orbit coupling brings. The real moments on uranium, and their order, may be quite different, or they may vanish.", "r²SCAN puts the filled 5f levels of uranium too high and the empty ones too low, which can close a gap, and then makes its magnetic order unreliable.", "r²SCAN+rVV10 can give a metal moments that are too large, or that the real one lacks, and can choose the wrong order."], "caution": "Some of these results are doubtful; see the notes after them.", "values": {"unscreened_plasma_energy_of_free_electrons_eV": null, "polarisation_of_plasmon_and_onset": "none, as they are those of the mean ε", "lowest_plasmon_eV": null, "interband_onset_eV": null, "reflectance_percent": {"450 nm": 16, "550 nm": 12, "633 nm": 10, "650 nm": 11}, "permittivity_at_633_nm": {"ε1": 3.3, "ε2": 1.2}, "dip_in_reflectance": {"wavelength_nm": 620, "reflectance_percent": 10}, "interband_ε2": {"0.5 eV": 9.2, "0.75 eV": 5.9, "1 eV": 3.6, "1.25 eV": 2.3, "1.5 eV": 2.9, "2 eV": 1.1, "3 eV": 0.34, "5 eV": 4.7}, "colour_CIELAB": {"L*": 41, "a*": 1, "b*": -10, "C*": 10}, "sunlight_absorbed_by_an_opaque_piece_percent": 81, "daylight_through_a_10_nm_film_percent": 90, "width_of_hyperbolic_range_eV": 0.0, "absorption_of_a_small_sphere_in_water_um2_per_um3": {"400 to 700 nm": 2.9, "700 to 1350 nm": 8.9}, "mean_interband_ε2_from_800_to_2500_nm": 4.3}, "structure": {"cell": {"a": 4.173, "c": 23.883}, "sites": [["Rb", "3a", 0, 0, 0], ["U", "3a", 0, 0, 0.1742], ["Se", "3a", 0, 0, 0.7697], ["S", "3a", 0, 0, 0.5708]], "relaxed_in": "r²SCAN+rVV10", "starting_structure": "a calculated one from the Alexandria database"}, "ground_state": {"method": "r²SCAN+rVV10", "program": "dft", "energy_above_hull_meV_per_atom": 25, "magnetic_order": "ferromagnetic", "kind_of_order_is_decided_in_this_method": false}, "notes_on_the_results": {"notes": ["In this method it is a semimetal, whose few free carriers depend on how the Fermi level is smeared. Their plasma energy comes out about 0.8 eV (1.0 across c and 0.2 along c), which is too rough to count as a value, and the plasmon gets none either.", "Up to 8 eV, the mean ε₂ of the transitions between bands has local peaks of 4.5 at 3.8 eV, 6.1 at 4.6 eV and 7.5 at 7.3 eV. It is already over 1 at 0.3 eV, the lowest energy that is looked at, so no onset is given. But it falls under 1 higher up. Counting only energies below 5 eV, it stays there longest from 2.04 eV, and that stretch ends at 3.22 eV.", "At 633 nm, depending on the polarisation, it reflects 8% across c and 15% along c, a contrast of 7 points.", "Between 0.5 and 5 eV, a small sphere of it in water absorbs with its most prominent peak at 1.68 eV, where its cross-section for each volume is 12 μm² per μm³ and ε is 1.4 + 3.3i for the polarisation that absorbs most. By 5 eV that cross-section has risen further, to 34. The sphere's plasmon needs ε₁ near −3.5 and a small ε₂.", "From 0.3 eV, the lowest energy that is looked at, to 0.95 eV, ε₁ is negative for one polarisation and positive for another, and that is the widest of several such stretches. But to count as hyperbolic it has to be larger in size than ε₂ in both, and no such range is 0.05 eV wide. Within that stretch it comes nearest at 0.32 eV, where ε is −17 + 30i across c and 4.8 + 1.3i along c.", "These are the figures of the magnetic order that is given, and can change much with that order. The plasma energy and colour can be far off if the moments are false. Correlation, which makes the electrons of a narrow f band heavier, is left out, so the real plasma energies are probably lower. r²SCAN+rVV10 misplaces the f levels of uranium, so the transitions from or to them are unreliable.", "The remaining notes are on the crystal's structure and ground state.", "The magnetic order is undecided, since the lowest states are too close to rank with confidence.", "The ground state's bands, in r²SCAN+rVV10, touch or overlap only slightly, and that functional can close a real gap.", "Spin–orbit coupling takes the ground state's density of states at the Fermi level from 0.10 to 0.13 per eV per atom."]}, "run_times": {"this_property": ["r²SCAN+rVV10 single point with independent-particle optics (4 atoms, 2,048 k-points, 45 empty bands, k·p interpolation between the k-points, spin-polarised): 14 min on 16 vCPUs (AMD EPYC)."]}}